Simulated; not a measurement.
{"formula": "GaSn4Te5", "space_group": "Immm", "property": "orbital make-up of the electronic states", "method": {"name": "r²SCAN+rVV10, with Löwdin's projections of the states", "program": "our DFT code", "known_error": "In our tests on 61 crystals, our DFT code and VASP agreed within 0.05 eV on a centre and 1 point on a share nine times in ten, but another choice of orbitals often changes a share by 10 to 60% of itself, and typically moves a centre by 0.1 eV, or by 0.3 for an early metal's d and 0.7 for a metal's p."}, "notes": ["Our DFT code projects the states on free atoms' orbitals, made orthogonal by Löwdin's method, and our own script averages over energy, so counts and shares are approximate.", "A shell's centre is the mean energy of the middle 80% of its filled states, over all its element's atoms, and its marks are the means around their 10% and 90% points. Its count includes its share of the bonds, so a formally empty shell has one too.", "Energies are from the Fermi level, and states are counted down to −17 eV. A shell may have gaps between its marks, so its centre is a mean and needn't be a level. Weight in a distant band can pull a mark far out, and the centre too.", "Densities of states are of both spins, and are converged to about 5%, except beside narrow peaks and in dips. Those at the Fermi level are averaged over about 0.1 eV, so beside a steep edge they take in its tail.", "The rest of the states lies in shells that aren't named, such as most elements' outer s, or in no orbital, as between the atoms.", "These states are calculated without spin–orbit coupling, which would split Sn 5p and Te 5p."], "structure": {"cell": {"a": 4.407, "b": 6.23, "c": 22.043}, "sites": [["Ga", "2a", 0, 0, 0], ["Sn", "4i", 0, 0, 0.1954], ["Sn", "4i", 0, 0, 0.4011], ["Te", "2d", 0.5, 0, 0.5], ["Te", "4j", 0.5, 0, 0.0956], ["Te", "4j", 0.5, 0, 0.299]], "relaxed_in": "r²SCAN+rVV10", "starting_structure": "a calculated one from the Alexandria database"}, "values": {"filled_shells": {"Ga 4s": {"electrons_per_atom": 1.7, "centre_eV": -4.69, "lower_mark_eV": -7.9, "upper_mark_eV": -0.4}, "Ga 4p": {"electrons_per_atom": 1.5, "centre_eV": null, "lower_mark_eV": null, "upper_mark_eV": -1.0}, "Sn 5s": {"electrons_per_atom": 1.8, "centre_eV": -6.27, "lower_mark_eV": -9.5, "upper_mark_eV": -1.0}, "Sn 5p": {"electrons_per_atom": 2.0, "centre_eV": null, "lower_mark_eV": null, "upper_mark_eV": -1.1}, "Te 5s": {"electrons_per_atom": 1.8, "centre_eV": -11.38, "lower_mark_eV": -12.3, "upper_mark_eV": -7.3}, "Te 5p": {"electrons_per_atom": 4.2, "centre_eV": -2.94, "lower_mark_eV": -6.5, "upper_mark_eV": -0.8}}, "states_at_the_fermi_level_per_eV_per_atom": 0.34, "mean_states_per_eV_per_atom_in_ranges_from_the_fermi_level": {"−1.5 to 0 eV": 0.46, "−0.3 to 0 eV": 0.4, "0 to 0.3 eV": 0.27, "0 to 1.5 eV": 0.26}, "shares_at_the_fermi_level_percent": {"Te 5p": 47, "Sn 5p": 17, "Sn 5s": 15, "Ga 4s": 12, "Ga 4p": 3, "Te 5s": 3, "the rest": 3}, "states_at_the_fermi_level_per_eV_per_atom_of_its_element": {"Ga 4s": 0.43, "Ga 4p": 0.11, "Sn 5s": 0.12, "Sn 5p": 0.15, "Te 5s": 0.018, "Te 5p": 0.32}}, "ground_state": {"method": "r²SCAN+rVV10", "program": "our DFT code", "energy_above_hull_meV_per_atom": 55, "magnetic_order": "none"}, "notes_on_the_results": {"notes": ["Part of Ga 4p lies far down, among the s bands, which pull its lower mark down to −11.7 eV, and can pull its centre too, which comes out at −4.34 eV, so neither is given as a value.", "Part of Sn 5p lies far down, among the s bands, which pull its lower mark down to −10.9 eV, and can pull its centre too, which comes out at −3.86 eV, so neither is given as a value.", "Within 1.5 eV of the Fermi level the density of states, per eV and atom and averaged over about 0.1 eV, is highest (0.75) at +1.40 eV. Within 1.5 eV of the Fermi level it is lowest (0.002) at +0.75 eV."]}, "run_times": {"this_property": ["Our DFT code, r²SCAN+rVV10 single point with density of states (10 atoms, 8×8×8 k-mesh, 15×15×15 k-mesh for the density of states): 47 s on 16 vCPUs (AMD EPYC)."]}}